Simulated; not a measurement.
{"property": "core-level binding energies and their shifts (XPS)", "surface": "Ru(0001), with a quarter layer of O in hcp hollows (2×2)", "species": "What this step leaves on the surface.", "step": "Dissociative adsorption, on Ru(0001), with a quarter layer of O in hcp hollows (2×2): Si₂Cl₆ dissociates at its bond to SiCl₃", "equation": "Si₂Cl₆ → SiCl₃* + SiCl₃*", "notation": "A star marks what is bound to the surface. SiCl₃ is trichlorosilyl.", "molecules": ["Si₂Cl₆, hexachlorodisilane (HCDS)"], "structure_from": "r²SCAN+rVV10 in our DFT code relaxed it, after a search with a learned potential. In that functional the step's energy is -3.37 eV, where a negative one is downhill. That doesn't show that the step occurs, and the product may have lower forms.", "series": ["Core levels after a step on several surfaces: Si₂Cl₆ dissociates at its bond to SiCl₃, changing the surface"], "slab": "The slab was cut from the bulk crystal, with 4 atomic layers. The lowest 2 are held at the bulk's places. Here its cell has 64 Ru, 4 O, 2 Si and 6 Cl in all, on 1.01 nm², which makes 0.99 of the added species per nm².", "definition": "A binding energy is the energy that takes one electron out of that atom's core shell, with the other electrons relaxed and the nuclei held, as in the main line of an X-ray photoelectron spectrum (XPS). It counts from the Fermi level. For a shift from a gas, the clean face's work function is added. A shift is this line less the other, so that a positive one is a higher binding energy. Its initial-state part is the change in the depth of the shell's Kohn–Sham level without a hole, and its final-state part is the rest, which is negative where the hole is better screened. Satellites, multiplets and vibrations are left out.", "method": "Plane-wave PAW DFT in VASP 6.6.1, in r²SCAN, RPBE and PBEsol, all on that one structure, with a cutoff of 450 eV, real-space projectors, Gaussian smearing of 0.15 eV, a shifted 3×3 mesh, and the Coulomb kernel cut off across the vacuum. The PAW files are Ru, O, Si_GW and Cl_GW. Each energy is the difference of two self-consistent total energies, with and without the hole (ΔSCF). The hole is spherical and has no spin, and the rest of the core is frozen. The runs have no spin. The electron goes to the Fermi level. Our own classical correction, for a charge and its mirror image with the calculated dipole, takes out the repulsion of the hole's periodic images. Charges are Bader's, from critic2, and count the hole's own. They're only a rough guide to a shift, since a hole makes its atom's basin swell, and the border between two atoms of one element moves easily. So a species' gain of Bader electrons overstates what the hole draws from the slab, most of all where its atom is bonded to the surface. A bond here is a distance within about 0.4 Å of the sum of two covalent radii.", "scale": "The calculation gives only differences, so each functional is made to match one measured line of each element, which no shift depends on: Si 2p3/2 at 107.1 eV in SiH4 gas (our estimate from the 107.3 eV that Ozaki et al., 2016 give for Si 2p, which we take for the doublet's centre); Cl 2p3/2 at 207.39 eV in HCl gas (as given by Beach, 1985); Ru 3d5/2 at 280 eV from the Fermi level in ruthenium (as given by the X-Ray Data Booklet); O 1s at 539.9 eV in H2O gas (as given by Ozaki et al., 2016).", "known_errors": "Our lab check was on faces of metals, clean and with atoms or small molecules. r²SCAN missed 19 measured shifts of the substrate's own top atoms by 0.07 eV on average, or 20% of their mean size (RPBE by 0.06 eV and PBEsol by 0.06 eV), and by 0.1 at most, and had the right sign in 15 of the 15 of 0.2 eV or more. It missed 34 binding energies by 0.20 eV on average, or 0.05% (RPBE by 0.26 eV and PBEsol by 0.27 eV), and by 0.7 at most. In a change of those from one species or surface to another it missed by 0.29 eV, or 23% of the changes' mean size. That met our own marks. It had no case like this one, with such a species on this sort of substrate, so these values' errors may be larger. On the molecules by which we chose the PAW files, r²SCAN's shifts differed on average from those of all-electron PySCF, whose whole core relaxes, by 0.18 eV for Si (7%; 6 molecules; 0.11 eV in the final-state part alone), 0.09 eV for Cl (3%; 7 molecules; 0.03 eV in the final-state part alone), 0.34 eV for Ru (5%; 3 molecules; 0.07 eV in the final-state part alone) and 0.03 eV for O (2%; 8 molecules; 0.05 eV in the final-state part alone). In tests on Al, Cu or Ru, a line moved by 0.02 eV on average and 0.07 at most with the holes twice as far apart, at the same coverage (6 holes, in PBEsol); by 0.01 eV on average and 0.02 at most with a finer k-mesh (6 holes, in PBEsol); by 0.04 eV on average and 0.14 at most with a cutoff of 600 eV and exact projectors (6 holes, in r²SCAN). At the top of a tall species the holes' distance moved one by 0.11 eV. No thicker slab of a metal was tested. No shift of a surface species from a free molecule was checked against measurements, and such a one also has the error of the face's vacuum level. The lines are for this coverage, and include the field of the species in the other cells. In three PBEsol tests outside metals, a quarter of the coverage moved a line by 0.14 to 0.37 eV, or 14 to 27% of the species' change to the vacuum level. A line also depends on its structure: bonds 0.02 Å shorter moved one molecule's Hf 4f by 0.22 eV.", "substrate": {"about": "Its own lines are of a hole in a supercell of 96 atoms of the bulk crystal, at the slab's calculated lattice. The scales' crystals have lattices of their own, so even a pure metal's line can differ a little from the one that sets its scale.", "binding_energy_eV": {"Ru 3d5/2": {"r²SCAN": 279.99, "RPBE": 280.0, "PBEsol": 279.99}}, "clean_face's_work_function_eV": {"r²SCAN": 5.21, "RPBE": 5.02, "PBEsol": 5.3}, "work_function_with_the_species_in_r²SCAN_eV": 4.89}, "lines": [{"line": "Si 2p3/2", "atom": "Si1", "which_is": "Si in Cl3Si, bonded to 3 Cl, and to 2 Ru of the surface", "atoms_like_it_with_itself": 1, "bond_lengths_ang": {"Cl": [2.05, 2.11, 2.14], "surface Ru": [2.29, 2.95]}, "height_over_the_clean_face's_outermost_heavy_atom_ang": 1.1, "binding_energy_eV": {"r²SCAN": 101.65, "RPBE": 101.57, "PBEsol": 101.58}, "shifts": [{"from": "free Si2Cl6's Si bonded to 3 Cl and Si", "eV": {"r²SCAN": -2.32, "RPBE": -2.36, "PBEsol": -2.17}, "initial-state_part_in_r²SCAN_eV": 0.1, "final-state_part_in_r²SCAN_eV": -2.42}], "in_r²SCAN": {"bader_charge_without_and_with_the_hole_e": [2.17, 1.39], "species'_gain_of_bader_electrons_with_the_hole": 1.1, "correction_for_the_hole's_images_already_included_eV": -0.01}}, {"line": "Cl 2p3/2", "atom": "Cl2", "which_is": "Cl in Cl3Si, bonded to Si, and to Ru of the surface", "atoms_like_it_with_itself": 4, "bond_lengths_ang": {"Si": [2.11], "surface Ru": [2.67]}, "height_over_the_clean_face's_outermost_heavy_atom_ang": 1.5, "binding_energy_eV": {"r²SCAN": 199.43, "RPBE": 199.39, "PBEsol": 199.39}, "shifts": [{"from": "free Si2Cl6's Cl bonded to Si", "eV": {"r²SCAN": -1.82, "RPBE": -1.93, "PBEsol": -1.73}, "initial-state_part_in_r²SCAN_eV": 0.76, "final-state_part_in_r²SCAN_eV": -2.58}], "in_r²SCAN": {"bader_charge_without_and_with_the_hole_e": [-0.7, -0.09], "species'_gain_of_bader_electrons_with_the_hole": 0.66, "range_of_the_like_atoms'_initial-state_shifts_from_this_one_eV": [-0.18, 0.25], "correction_for_the_hole's_images_already_included_eV": -0.02}}, {"line": "Si 2p3/2", "atom": "Si3", "which_is": "Si in Cl3Si, bonded to 3 Cl, and to O of the surface", "atoms_like_it_with_itself": 1, "bond_lengths_ang": {"Cl": [2.02, 2.08, 2.1], "surface O": [1.56]}, "height_over_the_clean_face's_outermost_heavy_atom_ang": 1.8, "binding_energy_eV": {"r²SCAN": 102.44, "RPBE": 102.24, "PBEsol": 102.2}, "shifts": [{"from": "free Si2Cl6's Si bonded to 3 Cl and Si", "eV": {"r²SCAN": -1.53, "RPBE": -1.69, "PBEsol": -1.55}, "initial-state_part_in_r²SCAN_eV": 0.33, "final-state_part_in_r²SCAN_eV": -1.86}], "in_r²SCAN": {"bader_charge_without_and_with_the_hole_e": [2.96, 2.42], "species'_gain_of_bader_electrons_with_the_hole": 0.83, "correction_for_the_hole's_images_already_included_eV": -0.02}}, {"line": "Cl 2p3/2", "atom": "Cl4", "which_is": "Cl in Cl3Si, bonded to Si", "atoms_like_it_with_itself": 1, "bond_lengths_ang": {"Si": [2.05]}, "height_over_the_clean_face's_outermost_heavy_atom_ang": 2.7, "binding_energy_eV": {"r²SCAN": 199.37, "RPBE": 199.36, "PBEsol": 199.32}, "shifts": [{"from": "free Si2Cl6's Cl bonded to Si", "eV": {"r²SCAN": -1.88, "RPBE": -1.95, "PBEsol": -1.8}, "initial-state_part_in_r²SCAN_eV": -0.01, "final-state_part_in_r²SCAN_eV": -1.87}], "in_r²SCAN": {"bader_charge_without_and_with_the_hole_e": [-0.73, -0.04], "species'_gain_of_bader_electrons_with_the_hole": 0.71, "correction_for_the_hole's_images_already_included_eV": -0.08}}, {"line": "Cl 2p3/2", "atom": "Cl5", "which_is": "Cl in Cl3Si, bonded to Si", "atoms_like_it_with_itself": 1, "bond_lengths_ang": {"Si": [2.02]}, "height_over_the_clean_face's_outermost_heavy_atom_ang": 3.8, "binding_energy_eV": {"r²SCAN": 200.2, "RPBE": 200.15, "PBEsol": 200.09}, "shifts": [{"from": "free Si2Cl6's Cl bonded to Si", "eV": {"r²SCAN": -1.05, "RPBE": -1.17, "PBEsol": -1.03}, "initial-state_part_in_r²SCAN_eV": 0.41, "final-state_part_in_r²SCAN_eV": -1.46}], "in_r²SCAN": {"bader_charge_without_and_with_the_hole_e": [-0.73, -0.04], "species'_gain_of_bader_electrons_with_the_hole": 0.66, "correction_for_the_hole's_images_already_included_eV": -0.18}}, {"line": "Ru 3d5/2", "atom": "Ru6", "which_is": "surface Ru bonded to 9 Ru, and to Cl and Si of the species", "atoms_like_it_with_itself": 1, "bond_lengths_ang": {"Ru": "2.57 to 2.78", "species Cl": [2.67], "species Si": [2.95]}, "height_over_the_clean_face's_outermost_heavy_atom_ang": -1.2, "binding_energy_eV": {"r²SCAN": 279.77, "RPBE": 279.78, "PBEsol": 279.8}, "shifts": [{"from": "the substrate's own line", "eV": {"r²SCAN": -0.23, "RPBE": -0.22, "PBEsol": -0.19}, "initial-state_part_in_r²SCAN_eV": -0.18, "final-state_part_in_r²SCAN_eV": -0.05}], "in_r²SCAN": {"bader_charge_without_and_with_the_hole_e": [0.07, -0.21], "correction_for_the_hole's_images_already_included_eV": 0.0}}, {"line": "O 1s", "atom": "O7", "which_is": "surface O bonded to Ru, and to Si of the species", "atoms_like_it_with_itself": 1, "bond_lengths_ang": {"Ru": [2.06], "species Si": [1.56]}, "height_over_the_clean_face's_outermost_heavy_atom_ang": 0.9, "binding_energy_eV": {"r²SCAN": 530.2, "RPBE": 530.18, "PBEsol": 530.34}, "in_r²SCAN": {"bader_charge_without_and_with_the_hole_e": [-1.39, -0.85], "correction_for_the_hole's_images_already_included_eV": -0.02}}, {"line": "Ru 3d5/2", "atom": "Ru8", "which_is": "surface Ru bonded to O and 9 Ru, and to Si of the species", "atoms_like_it_with_itself": 1, "bond_lengths_ang": {"O": [2.06], "Ru": "2.61 to 2.85", "species Si": [2.29]}, "height_over_the_clean_face's_outermost_heavy_atom_ang": -1.1, "binding_energy_eV": {"r²SCAN": 280.03, "RPBE": 280.02, "PBEsol": 280.01}, "shifts": [{"from": "the substrate's own line", "eV": {"r²SCAN": 0.04, "RPBE": 0.03, "PBEsol": 0.01}, "initial-state_part_in_r²SCAN_eV": -0.04, "final-state_part_in_r²SCAN_eV": 0.08}], "in_r²SCAN": {"bader_charge_without_and_with_the_hole_e": [-0.11, -0.41], "correction_for_the_hole's_images_already_included_eV": 0.0}}, {"line": "Ru 3d5/2", "atom": "Ru9", "which_is": "surface Ru bonded to 9 Ru, and to Cl of the species", "atoms_like_it_with_itself": 3, "bond_lengths_ang": {"Ru": "2.58 to 2.74", "species Cl": [2.57]}, "height_over_the_clean_face's_outermost_heavy_atom_ang": -1.2, "binding_energy_eV": {"r²SCAN": 279.64, "RPBE": 279.67, "PBEsol": 279.7}, "shifts": [{"from": "the substrate's own line", "eV": {"r²SCAN": -0.35, "RPBE": -0.32, "PBEsol": -0.29}, "initial-state_part_in_r²SCAN_eV": -0.3, "final-state_part_in_r²SCAN_eV": -0.05}], "in_r²SCAN": {"bader_charge_without_and_with_the_hole_e": [0.1, -0.19], "range_of_the_like_atoms'_initial-state_shifts_from_this_one_eV": [-0.05, 0.12], "correction_for_the_hole's_images_already_included_eV": 0.0}}], "agreement_of_the_functionals": {"shifts_whose_sign_they_agree_on": 7, "shifts_whose_sign_they_disagree_on": 0, "other_shifts_within_0.1_eV_of_zero_in_one_or_more": 1, "their_mean_span": "0.12 eV, or 10% of the shifts' mean size"}, "clean_face's_top_atoms'_binding_energies_in_r²SCAN_eV": ["O bonded to 3 Ru, 0.0 Å deep: 530.12", "Ru bonded to O and 9 Ru, 1.1 Å deep: 280.10", "Ru bonded to 9 Ru, 1.2 Å deep: 279.49", "Ru bonded to 12 Ru, 3.2 Å deep: 280.20"], "structure": {"about": "In Å, with z along the outward normal. The atoms with lines are numbered, and the rest of the species and the slab's nearest atoms follow.", "cell_ang": [[10.788, 0.0, 0.0], [-5.394, 9.343, 0.0], [0.0, 0.0, 22.0]], "atoms": ["Si1 0.00 0.00 0.00", "Cl2 1.62 -1.29 0.39", "Si3 0.86 -4.67 0.74", "Cl4 -0.01 1.26 1.62", "Cl5 0.59 -4.45 2.73", "Ru6 1.17 -1.55 -2.22", "O7 -0.19 -3.94 -0.15", "Ru8 -0.19 0.76 -2.15", "Ru9 -1.58 -1.58 -2.23", "Cl -1.65 -1.31 0.33", "Cl 2.85 -4.13 0.33", "Cl 0.96 -6.70 0.30", "Ru -0.26 -3.93 -2.21", "O -1.72 1.60 -1.05", "Ru 2.44 -0.78 -4.31", "Ru -1.58 -3.14 -4.28", "Ru -2.94 -0.79 -4.28", "Ru 1.11 -3.13 -4.27", "Ru -0.22 -0.78 -4.28", "Ru 2.52 -3.92 -2.23", "Ru 1.11 -6.26 -2.26", "Ru 2.42 0.74 -2.23", "Ru 1.11 1.52 -4.31", "Ru 3.80 -1.59 -2.30", "Ru 1.11 3.09 -2.30", "Ru -4.29 -1.49 -2.20", "Ru -2.87 -3.97 -2.21", "Ru -3.04 0.71 -2.22", "Ru -1.59 1.55 -4.36", "Ru -1.57 3.17 -2.24", "O 3.81 1.54 -1.07", "O -4.28 -3.13 -1.07", "Ru -1.61 -6.16 -2.22", "Ru -5.57 0.69 -2.21", "Ru -0.28 5.38 -2.23"]}, "run_times": ["the ground state of a slab in VASP, in PBEsol and then RPBE and then r²SCAN (76 atoms): 1,554 s on 16 vCPUs (AMD EPYC).", "a core hole of a slab in VASP, in PBEsol and then RPBE and then r²SCAN, 9 runs (76 atoms): 1,330 to 1,747 s each on 16 vCPUs (AMD EPYC, Intel Xeon)."]}